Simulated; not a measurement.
{"formula": "Cr3MnIr12", "space_group": "P4/mmm", "property": "electric field gradients and quadrupole couplings", "method": {"name": "r²SCAN", "program": "dft", "known_error": "These runs use the DFT code's usual PAW data, as the ground state did."}, "notes": ["The gradients are for atoms at rest. Vzz is the tensor's principal value of largest size. A coupling is the size of eQVzz/h, for the isotope's tabulated quadrupole moment Q (Stone, IAEA, INDC(NDS)-0833, 2021). A site's number counts its element's sites in the structure's order.", "Spin–orbit coupling is left out, which can move the gradients at and beside Ir. In our tests it moved some heavy elements' by next to nothing, and Bi's in Bi₂Se₃ by over half.", "The gradients are those of the magnetic state, whose order, uneven filling of the orbitals or slight distortion can give a site a gradient or an asymmetry that the structure's symmetry forbids. Where it makes a site's atoms differ, the largest is given. An NQR line leaves out the hyperfine field of that order, which would split it.", "The remaining notes are on the crystal's structure and ground state.", "r²SCAN puts the magnetic metals Cr, Fe and Co too low in energy beside many of their compounds, so one that has been made can seem unstable, most of all where that element is among its competing phases.", "r²SCAN can give a metal moments that are too large, or that the real one lacks, and can choose the wrong order."], "caution": "Some of these results are doubtful; see the notes after them.", "structure": {"cell": {"a": 3.806, "c": 15.241}, "sites": [["Cr", "1a", 0, 0, 0], ["Cr", "2g", 0, 0, 0.2516], ["Mn", "1b", 0, 0, 0.5], ["Ir", "1c", 0.5, 0.5, 0], ["Ir", "1d", 0.5, 0.5, 0.5], ["Ir", "2h", 0.5, 0.5, 0.249], ["Ir", "4i", 0, 0.5, 0.1245], ["Ir", "4i", 0, 0.5, 0.3728]], "relaxed_in": "r²SCAN", "starting_structure": "a calculated one from the Alexandria database"}, "values": {"sites": {"Cr1": {"Vzz_1e21_V_per_m2": 0.0}, "Cr2": {"Vzz_1e21_V_per_m2": -0.3, "asymmetry": 0.0, "isotope": "53Cr", "quadrupole_coupling_size_MHz": 1.09, "highest_NQR_line_MHz": 0.547}, "Mn": {"Vzz_1e21_V_per_m2": null}, "Ir1": {"Vzz_1e21_V_per_m2": -3.75, "asymmetry": 0.0, "Vzz_axis": "along c", "isotope": "191Ir", "quadrupole_coupling_size_MHz": 74.0, "highest_NQR_line_MHz": 37.0}, "Ir2": {"Vzz_1e21_V_per_m2": -4.76, "asymmetry": 0.0, "Vzz_axis": "along c", "isotope": "191Ir", "quadrupole_coupling_size_MHz": 93.8, "highest_NQR_line_MHz": 46.9}, "Ir3": {"Vzz_1e21_V_per_m2": -5.07, "asymmetry": 0.0, "Vzz_axis": "along c", "isotope": "191Ir", "quadrupole_coupling_size_MHz": 100.0, "highest_NQR_line_MHz": 50.0}, "Ir4": {"Vzz_1e21_V_per_m2": -4.25, "asymmetry": 0.05, "Vzz_axis": "at right angles to c", "isotope": "191Ir", "quadrupole_coupling_size_MHz": 83.9, "highest_NQR_line_MHz": 42.0}, "Ir5": {"Vzz_1e21_V_per_m2": -5.32, "asymmetry": 0.07, "Vzz_axis": "at right angles to c", "isotope": "191Ir", "quadrupole_coupling_size_MHz": 105, "highest_NQR_line_MHz": 52.5}}}, "ground_state": {"method": "r²SCAN", "program": "dft", "energy_above_hull_meV_per_atom": 1, "magnetic_order": "ferromagnetic"}, "notes_on_the_results": {"notes": ["In 10²¹ V/m², Vzz comes out as −0.09 (asymmetry 0.00) at Mn. That isn't given as a value, since it changes much with the k-points.", "At Ir1, a coarser mesh of k-points changes the gradient by 8%.", "At Ir2, a coarser mesh of k-points changes the gradient by 12%.", "At Ir3, a coarser mesh of k-points changes the gradient by 8%.", "By Löwdin's projections in the DFT code, Ir2's d orbitals hold 7.93 electrons, and dxy + dx²−y² − (dxz + dyz)/2 − dz² is +0.09, with z along the axis of Vzz; Ir3's d orbitals hold 7.86 electrons, and dxy + dx²−y² − (dxz + dyz)/2 − dz² is +0.05, with z along the axis of Vzz; Ir5's d orbitals hold 7.89 electrons, and dxy + dx²−y² − (dxz + dyz)/2 − dz² is +0.06, with z along the axis of Vzz. These counts move charge from anions to cations, so they compare only between sites with like neighbours, and to about 0.03 electron. A positive imbalance makes Vzz more positive, but uneven p orbitals, which aren't counted, often outweigh it.", "At Cr1, Vzz is under 0.005 in size, and is counted as zero.", "The gradient at Ir1, Ir2, Ir3, Ir4 and Ir5 is less sure than the known error says.", "At Cr2, a coarser mesh of k-points may change the gradient by up to a quarter, or by 0.04 × 10²¹ V/m² where it is small."]}, "run_times": {"this_property": ["r²SCAN single point with electric field gradients (16 atoms, 864 k-points, spin-polarised): 70 s on 16 vCPUs (Intel Xeon).", "r²SCAN single point with electric field gradients on a coarser k-mesh as a check (16 atoms, 392 k-points, spin-polarised): 6.0 min on 4 vCPUs (Intel Xeon).", "r²SCAN single point (16 atoms, 972 k-points, spin-polarised): 70 s on 16 vCPUs (AMD EPYC).", "Together these used 61 vCPU-minutes."]}}